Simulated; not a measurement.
{"formula": "La2Rh2Zn3", "space_group": "C2/m", "property": "relaxed structure and formation energy", "method": {"name": "r²SCAN", "program": "dft", "known_error": "On alloys and other crystals with few anions or none in our tests, it missed measured formation enthalpies by 0.05 eV per atom and volumes by 1.5% on average. Its competing phases and elements may have used any of our builds. Put on one zero, their energies agreed within 0.13 meV per atom in nine of ten, but about one magnetic run in fifty ended in another state."}, "notes": ["A learned potential took the relaxation's first steps, and DFT finished it. No distortion of lower symmetry was looked for, except any that an order of spins or orbitals brings, so the crystal may be unstable against one.", "The hull is built from a list of measured and predicted phases of these elements, in the same method. Most of those were relaxed by a learned potential and then loosely by DFT, which in a few left the potential's cell as it was.", "In our tests the cohesive energies of 22 transition metals missed by 0.4 eV per atom on average, and a compound carries its elements' errors in proportion.", "The states at the Fermi level are averaged over about 0.1 eV.", "A label such as Zn1 counts that element's sites, in the structure's order.", "The formation energy is relative to double hcp La, fcc Rh and hcp Zn.", "Our list of phases has no other structure of this formula, so none was compared."], "values": {"formation_energy_eV_per_atom": -0.633, "energy_above_hull_meV_per_atom": 26, "cohesive_energy_eV_per_atom": 3.94, "band_gap_eV": 0.0, "states_at_fermi_level_per_eV_per_atom": 0.47, "unenhanced_sommerfeld_coefficient_mJ_per_K2_per_mol_of_atoms": 1.11, "density_g_per_cm3": 8.01, "volume_Å3_per_atom": 20.13, "magnetic_order": "none", "dimensions_of_bonding": 3, "is_polar": false, "nearest_neighbours_Å": {"Rh–Zn": 2.55, "La–Rh": 2.79}, "neighbours": {"La": "4 Rh (1 at 2.79, 2 at 3.01 and 1 at 3.37 Å), 8 Zn at 3.07 to 3.37 Å and 5 La (1 at 3.81, 2 at 3.99 and 2 at 4.08 Å)", "Rh": "5 Zn (2 at 2.55, 2 at 2.72 and 1 at 2.74 Å), 4 La (1 at 2.79, 2 at 3.01 and 1 at 3.37 Å) and 1 Rh at 3.06 Å", "Zn1": "4 Rh at 2.55 Å, 2 Zn at 3.10 Å and 6 La (2 at 3.31 and 4 at 3.37 Å) [distorted icosahedron]", "Zn2": "3 Rh (2 at 2.72 and 1 at 2.74 Å), 3 Zn (2 at 2.75 and 1 at 3.10 Å) and 5 La (1 at 3.07, 2 at 3.17 and 2 at 3.35 Å)"}, "lowest_mixture_of_other_formulas": [{"formula": "LaRhZn2", "space_group": "Pnma", "share_of_atoms": 0.571, "formation_energy_eV_per_atom": -0.626, "structure_is_from": "our own calculations"}, {"formula": "LaRhZn", "space_group": "Pnma", "share_of_atoms": 0.429, "formation_energy_eV_per_atom": -0.704, "structure_is_from": "the Materials Project"}], "energy_above_that_mixture_meV_per_atom": 26}, "structure": {"cell": {"a": 9.937, "b": 4.081, "c": 7.572, "beta": 113.38}, "sites": [["La", "4i", 0.3608, 0, 0.2403], ["Rh", "4i", 0.3729, 0, 0.8019], ["Zn", "2a", 0, 0, 0], ["Zn", "4i", 0.1487, 0, 0.4449]], "relaxed_in": "r²SCAN", "before_relaxation": {"source": "a calculated one from the Alexandria database", "space_group": "C2/m", "cell": {"a": 10.025, "b": 4.143, "c": 7.493, "beta": 112.97}, "sites": [["La", "4i", 0.3598, 0, 0.2372], ["Rh", "4i", 0.3672, 0, 0.8038], ["Zn", "2a", 0, 0, 0], ["Zn", "4i", 0.1445, 0, 0.4426]]}}, "notes_on_the_results": {"notes": ["The relaxed crystal is itself among the listed phases, one from Alexandria.", "No lower state came from starting with parallel or opposed spins."]}, "run_times": {"relaxation_and_ground_state": ["The learned potential PET-MAD, first guess at the structure, which DFT may not use (7 atoms): 15 s on 4 vCPUs (AMD EPYC).", "r²SCAN single point, 7 runs (7 atoms): from 11 s (240 k-points, light settings) to 31 s (240 k-points, spin-polarised, light settings) on 4 vCPUs, summing to 2.2 min.", "r²SCAN single point, 5 runs: from 9 s to 14 s (both of those: 14 atoms, 120 k-points, spin-polarised, light settings) on 16 vCPUs (AMD EPYC), summing to 56 s.", "r²SCAN relaxation (7 atoms, 288 k-points, 6 steps): 16 s on 16 vCPUs (AMD EPYC).", "r²SCAN single point with band energies (7 atoms, 384 k-points, bands at 429 k-points): 11 s on 16 vCPUs (AMD EPYC).", "Together these used 32 vCPU-minutes."]}}